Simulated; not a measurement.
{"formula": "ZrSe2", "space_group": "P-3m1", "property": "core-level shift in X-ray photoemission", "of": {"line": "Zr 3d", "reference": "zirconium, in space group 194"}, "method": {"name": "r²SCAN without spin–orbit coupling, with a core electron taken out of one atom in a supercell of 54 atoms, and the valence electrons relaxed (ΔSCF). Our own script subtracts the reference crystal's result", "program": "VASP 6.6.1, with our DFT code and pydefect 0.10.1 for a charged supercell's images", "known_error": "In our tests on 31 lines of mostly covalent crystals with a gap and no oxygen or halogen, it missed the measured shifts by 0.3 eV on average, usually too high, and by about 0.9 in diamond, AlN and ZnS, while in ionic oxides most shifts were about 1 eV too high."}, "notes": ["The hole leaves the supercell charged. The screening part includes a correction of +0.16 eV for its periodic images, with the electrons' permittivity of 6.5 to 12.8 that our DFT code gives in r²SCAN.", "Counted from the valence band's top, as the known error's measurements of such crystals are too, a shift tells as much of that top as of the atom's charge. Counted from the Fermi level, as most spectra are, the line would lie higher by up to that top's real distance from the conduction band. The top is r²SCAN's, whose error differs between kinds of state, so a small shift between two crystals with unlike tops may be the functional's.", "A positive shift is a higher binding energy than the reference's. The initial-state part is from the level's depth in the ground state, and the screening part is positive where the hole is screened less well than in the reference. Satellites, vibrations and surfaces are left out.", "The level's depth is from the crystal's own cell, and the screening part from two runs of the supercell with the same settings, with the hole and without. There the hole's atom is a species of its own, and the others may have softer PAW files.", "The reference was calculated at its measured structure."], "caution": "The crystal's structure or ground state is in some doubt; see the notes after the results.", "values": {"binding_energy_from_the_valence_band_top_eV": 180.48, "binding_energy_shift_eV": 1.68, "initial_state_part_eV": 0.92, "screening_part_eV": 0.76, "counted_from": "the valence band's top", "reference_counted_from": "the Fermi level"}, "structure": {"cell": {"a": 3.788, "c": 6.183}, "sites": [["Zr", "1a", 0, 0, 0], ["Se", "2d", "1/3", "2/3", 0.2537]], "relaxed_in": "r²SCAN+rVV10", "starting_structure": "a calculated one from the Materials Project"}, "ground_state": {"method": "r²SCAN+rVV10", "program": "our DFT code", "energy_above_hull_meV_per_atom": 0, "magnetic_order": "none"}, "notes_on_the_results": {"notes": ["The remaining notes are on the crystal's structure and ground state.", "At its size, the gap in r²SCAN+rVV10 is typically 20 to 40% too narrow, by our tests, and can be under half the real one."]}, "run_times": {"this_property": ["Our DFT code, r²SCAN DFPT permittivity and Born charges with their ground state (3 atoms, 450 k-points, 450-point k-mesh for the density and further k-points of its own for the field's response): 23 s on 4 vCPUs (AMD EPYC).", "pydefect, image-charge correction: 3 s on 4 vCPUs (Intel Xeon).", "Its runs, timed or not, include those on its reference."]}}